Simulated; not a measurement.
{"formula": "Li2CaPuF8", "space_group": "I-4", "property": "relaxed structure and formation energy", "method": {"name": "r²SCAN", "program": "dft", "known_error": "On compounds of Pa to Cm in our tests, with or without rVV10, it missed over 50 measured formation enthalpies by 0.07 to 0.08 eV per atom and 147 volumes by 2.2% on average."}, "notes": ["A learned potential took the relaxation's first steps, and DFT finished it. No distortion of lower symmetry was looked for, except any that an order of spins or orbitals brings, so the crystal may be unstable against one.", "The values with spin–orbit coupling rest on a further run, with no atom moved and the spins started along c. All the others leave it out. With Pa to Cm we haven't tested the coupling's effect on the formation energy against measurement, and it can differ much between functionals and between programs.", "The hull is built from a list of measured and predicted phases of these elements, in the same method. Most of those were relaxed by a learned potential and then loosely by DFT, which in a few left the potential's cell as it was.", "In our tests the cohesive energies of Th to Cm missed by up to 1 eV per atom.", "The density takes Pu's mass number as 244.", "A label such as Li1 counts that element's sites, in the structure's order.", "The formation energy is relative to bcc Li, fcc Ca, distorted δ-Pu (not its usual form, antiferromagnetic in r²SCAN, unlike the real metal) and F₂ molecules.", "Our list of phases has no other structure of this formula, so none was compared.", "A partly filled 5f shell has several states in r²SCAN, and a calculation can end in one that is up to 0.1 eV per atom above the lowest, with another gap and another ranking of the magnetic orders.", "The moments on plutonium are the spins alone, without the orbital moment, which opposes the spin and is usually as large or larger. The real moments on plutonium, and their order, may be quite different, or they may vanish.", "Plutonium has no stable isotope, so this crystal is radioactive.", "With spin–orbit coupling a gap in r²SCAN is usually too narrow, so it needn't be nearer the real one than the gap without.", "r²SCAN can choose the wrong magnetic order, or give one to a crystal that really has none."], "caution": "Some of these results are doubtful; see the notes after them.", "values": {"formation_energy_eV_per_atom": -3.769, "energy_above_hull_meV_per_atom": 0, "cohesive_energy_eV_per_atom": 5.06, "band_gap_eV": 1.97, "gap_is_direct": true, "least_direct_gap_eV": 1.97, "density_g_per_cm3": 5.09, "volume_Å3_per_atom": 12.24, "magnetic_order": "ferromagnetic", "kind_of_order_is_decided_in_this_method": false, "net_moment_μB_per_formula_unit": 4.0, "formation_energy_with_spin_orbit_eV_per_atom": -3.783, "band_gap_with_spin_orbit_eV": 1.79, "dimensions_of_bonding": 3, "is_polar": false, "nearest_neighbours_Å": {"Li–F": 1.9, "Pu–F": 2.25, "Ca–F": 2.33}, "neighbours": {"Li1": "4 F at 1.90 Å [LiF₄ tetrahedron, angles 105 to 119°]", "Li2": "4 F at 1.90 Å [LiF₄ tetrahedron, angles 102 to 125°]", "Ca": "8 F (4 at 2.33 and 4 at 2.36 Å) [CaF₈ triangular dodecahedron]", "Pu": "8 F (4 at 2.25 and 4 at 2.28 Å) [PuF₈ triangular dodecahedron]", "F1": "1 Li at 1.90 Å, 1 Pu at 2.28 Å and 1 Ca at 2.33 Å", "F2": "1 Li at 1.90 Å, 1 Pu at 2.25 Å and 1 Ca at 2.36 Å"}, "shortest_distances_of_other_pairs_Å": {"Li–Ca": 3.67, "Li–Pu": 3.67, "Li–Li": 3.77, "Ca–Pu": 3.77}, "lowest_mixture_of_other_formulas": [{"formula": "Li2PuF6", "space_group": "P-31m", "share_of_atoms": 0.75, "formation_energy_eV_per_atom": -3.577, "structure_is_from": "OQMD"}, {"formula": "CaF2", "space_group": "Fm-3m", "share_of_atoms": 0.25, "formation_energy_eV_per_atom": -4.245, "structure_is_from": "the Materials Project"}], "energy_above_that_mixture_meV_per_atom": -25}, "structure": {"cell": {"a": 5.187, "c": 10.918}, "sites": [["Li", "2a", 0, 0, 0], ["Li", "2c", 0, 0.5, 0.25], ["Ca", "2b", 0, 0, 0.5], ["Pu", "2d", 0, 0.5, 0.75], ["F", "8g", 0.1594, 0.2733, 0.9122], ["F", "8g", 0.1703, 0.7759, 0.3304]], "relaxed_in": "r²SCAN", "before_relaxation": {"source": "a calculated one from the Alexandria database", "space_group": "I-4", "cell": {"a": 5.264, "c": 11.042}, "sites": [["Li", "2a", 0, 0, 0], ["Li", "2c", 0, 0.5, 0.25], ["Ca", "2b", 0, 0, 0.5], ["Pu", "2d", 0, 0.5, 0.75], ["F", "8g", 0.1629, 0.2736, 0.9095], ["F", "8g", 0.1775, 0.7749, 0.3332]]}}, "notes_on_the_results": {"notes": ["Through its 4 F, each Li shares corners with 4 Ca and 4 Pu. Through its 8 F, Ca shares edges with 4 Pu, and corners with 8 Li. Through its 8 F, Pu shares edges with 4 Ca, and corners with 8 Li.", "The magnetic order is undecided, since the lowest states are too close to rank with confidence.", "A distortion to a lower symmetry strains the crystal by up to 0.6% and shifts atoms by up to 0.04 Å, which is averaged out in the structure that is given.", "The band gap is direct, at the zone-boundary point k = (0, 0, 1). Both edges of the gap belong to the majority spin. The conduction bands are as low at a point near k = (0.5, 0.5, 0.48), to within 0.01 eV. r²SCAN puts the filled 5f levels of plutonium too high and the empty ones too low, so the real gap may be much wider than r²SCAN's, as it was by 1.5 to 2 eV in our tests of three dioxides. Here k is in the reciprocal axes of the conventional cell."]}, "run_times": {"relaxation_and_ground_state": ["The learned potential PET-OMat, first guess at the structure, which DFT may not use (12 atoms): 9 s on 4 vCPUs (AMD EPYC).", "r²SCAN single point, 4 runs (12 atoms, spin-polarised): from 43 s (75 k-points) to 84 s (128 k-points, light settings) on 4 vCPUs (Intel Xeon), summing to 4.2 min.", "r²SCAN single point, 7 runs (spin-polarised): from 22 s (24 atoms, 64 k-points, light settings) to 3.7 min (24 atoms, 140 k-points) on 16 vCPUs (Intel Xeon), summing to 13 min.", "r²SCAN relaxation, 2 runs (spin-polarised): 45 s (12 atoms, 75 k-points, 5 steps) and 4.6 min (24 atoms, 40 k-points, 9 steps) on 16 vCPUs (Intel Xeon).", "r²SCAN single point with band energies, 2 runs (12 atoms, 294 k-points, spin-polarised): 2.0 min (bands at 55 k-points) and 2.4 min (bands at 247 k-points) on 16 vCPUs (Intel Xeon).", "r²SCAN single point with band energies (12 atoms, 48 k-points, bands at 21 k-points, spin-polarised): 78 s on 4 vCPUs (Intel Xeon).", "r²SCAN+SOC single point with band energies, 2 runs (12 atoms, 48 k-points): 3.1 min (bands at 21 k-points) and 6.7 min (with a search for the band edges over many further k-points) on 16 vCPUs (Intel Xeon).", "Together these used 9.1 vCPU-hours."]}}